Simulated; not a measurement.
{"formula": "La2NF", "space_group": "R-3m", "property": "orbital make-up of the electronic states", "method": {"name": "r²SCAN, with Löwdin's projections of the states", "program": "our DFT code", "known_error": "In our tests on 61 crystals, our DFT code and VASP agreed within 0.05 eV on a centre and 1 point on a share nine times in ten, but another choice of orbitals often changes a share by 10 to 60% of itself, and typically moves a centre by 0.1 eV, or by 0.3 for an early metal's d and 0.7 for a metal's p."}, "notes": ["Our DFT code projects the states on free atoms' orbitals, made orthogonal by Löwdin's method, and our own script averages over energy, so counts and shares are approximate.", "A shell's centre is the mean energy of the middle 80% of its filled states, over all its element's atoms, and its marks are the means around their 10% and 90% points. Its count includes its share of the bonds, so a formally empty shell has one too.", "What a shell has below the lowest energy that is counted, as in the 2s bands of N, O and F, is left out, so its count can be short.", "Energies are from the Fermi level, and states are counted down to −12 eV. A shell may have gaps between its marks, so its centre is a mean and needn't be a level. Weight in a distant band can pull a mark far out, and the centre too.", "Densities of states are of both spins, and are converged to about 5%, except beside narrow peaks and in dips. Those at the Fermi level are averaged over about 0.1 eV, so beside a steep edge they take in its tail.", "The rest of the states lies in shells that aren't named, such as most elements' outer s, or in no orbital, as between the atoms. Most metals' empty p shells aren't projected on, so their neighbours' counts and shares take in part of that weight.", "The d shell of La is wide enough to take in part of the neighbours' states, so its weight in the filled states and at the Fermi level can be too high.", "The f shell of La is empty in the free atom, so its count is mixed in from other states, and its weight in the filled states and at the Fermi level depends much on the projection."], "structure": {"cell": {"a": 3.684, "c": 18.701}, "sites": [["La", "6c", 0, 0, 0.2597], ["N", "3a", 0, 0, 0], ["F", "3b", 0, 0, 0.5]], "relaxed_in": "r²SCAN", "starting_structure": "a calculated one, made by putting other elements into a structure from the Materials Project or the Crystallography Open Database and relaxing it with the learned potential PET-OMat"}, "values": {"filled_shells": {"La 5d": {"electrons_per_atom": 1.8, "centre_eV": -2.32, "lower_mark_eV": -6.1, "upper_mark_eV": -0.4}, "La 4f": {"electrons_per_atom": 0.2, "centre_eV": -2.37, "lower_mark_eV": -5.9, "upper_mark_eV": -0.2}, "N 2p": {"electrons_per_atom": 3.8, "centre_eV": -3.53, "lower_mark_eV": -4.0, "upper_mark_eV": -3.1}, "F 2p": {"electrons_per_atom": 5.5, "centre_eV": -8.32, "lower_mark_eV": -8.4, "upper_mark_eV": -8.2}}, "states_at_the_fermi_level_per_eV_per_atom": 0.31, "mean_states_per_eV_per_atom_in_ranges_from_the_fermi_level": {"−1.5 to 0 eV": 0.3, "−0.3 to 0 eV": 0.32, "0 to 0.3 eV": 0.39, "0 to 1.5 eV": 0.62}, "shares_at_the_fermi_level_percent": {"La 5d": 74, "La 4f": 17, "N 2p": 3, "F 2p": 2, "the rest": 4}, "states_at_the_fermi_level_per_eV_per_atom_of_its_element": {"La 5d": 0.46, "La 4f": 0.11, "N 2p": 0.034, "F 2p": 0.022}}, "ground_state": {"method": "r²SCAN", "program": "our DFT code", "energy_above_hull_meV_per_atom": 60, "magnetic_order": "none"}, "notes_on_the_results": {"notes": ["Within 1.5 eV of the Fermi level the density of states, per eV and atom and averaged over about 0.1 eV, is highest (1.15) at the upper end of that range. Within 1.5 eV of the Fermi level it is lowest (0.16) at the lower end of that range."]}, "run_times": {"this_property": ["Our DFT code, r²SCAN single point with density of states (4 atoms, 11×11×11 k-mesh, 21×21×21 k-mesh for the density of states): 12 s on 16 vCPUs (AMD EPYC)."]}}